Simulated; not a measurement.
{"formula": "NiS3O9", "space_group": "Cc", "property": "orbital make-up of the electronic states", "method": {"name": "r²SCAN+U (U = 2.4 eV on Ni), with Löwdin's projections of the states", "program": "our DFT code", "known_error": "In our tests on eleven compounds of Cr to Ni, VASP's U, which acts on other orbitals than our DFT code's, gave the d states 1 to 9 points more of the valence edge, in one made the lowest empty state another band's, and moved the d states' centre up by up to 0.4 eV and the anion's p down by up to 0.6 in the five where those were compared, while another choice of orbitals often changes a share by 10 to 60% of itself."}, "notes": ["Our DFT code projects the states on free atoms' orbitals, made orthogonal by Löwdin's method, and our own script averages over energy, so counts and shares are approximate.", "A shell's centre is the mean energy of the middle 80% of its filled states, over all its element's atoms, and its marks are the means around their 10% and 90% points. Its count includes its share of the bonds, so a formally empty shell has one too.", "What a shell has below the lowest energy that is counted, as in the 2s bands of N, O and F, is left out, so its count can be short.", "Energies are from the valence-band top, and states are counted down to −12 eV. A shell may have gaps between its marks, so its centre is a mean and needn't be a level. Weight in a distant band can pull a mark far out, and the centre too.", "The U lowers the filled states of the shell that it acts on and raises the empty ones, so these figures depend on its size.", "The shares of the highest filled and the lowest empty state are means over any states that are degenerate with them. Those within 0.3 eV can differ, since a flatter band nearby can outweigh that state.", "The rest of the states lies in shells that aren't named, such as most elements' outer s, or in no orbital, as between the atoms. Most metals' empty p shells aren't projected on, so their neighbours' counts and shares take in part of that weight.", "The remaining notes are on the crystal's structure and ground state.", "In our tests on oxides of divalent Mn or Ni, the gap in r²SCAN with a U was mostly too narrow, by up to 1.8 eV.", "r²SCAN+U can choose the wrong magnetic order, or give one to a crystal that really has none."], "caution": "The crystal's structure or ground state is in some doubt; see the notes after the results.", "values": {"filled_shells": {"Ni 3d": {"electrons_per_atom": 8.2, "centre_eV": -2.7, "lower_mark_eV": -5.3, "upper_mark_eV": -1.1}, "S 3p": {"electrons_per_atom": 1.6, "centre_eV": -6.0, "lower_mark_eV": -9.5, "upper_mark_eV": -2.6}, "O 2p": {"electrons_per_atom": 4.8, "centre_eV": -3.33, "lower_mark_eV": -7.6, "upper_mark_eV": -0.6}}, "shares_within_0.3_eV_of_the_valence_band_top_percent": {"O 2p": 92, "Ni 3d": 6, "the rest": 1}, "shares_within_0.3_eV_of_the_conduction_band_bottom_percent": {"S 3p": 53, "O 2p": 40, "Ni 3d": 4, "the rest": 4}, "shares_of_the_highest_filled_state_percent": {"O 2p": 90, "Ni 3d": 8, "the rest": 1}, "shares_of_the_lowest_empty_state_percent": {"S 3p": 52, "O 2p": 38, "Ni 3d": 6, "the rest": 4}}, "structure": {"cell": {"a": 13.49, "b": 7.14, "c": 9.301, "beta": 126.18}, "sites": [["Ni", "4a", 0, 0.2507, 0], ["S", "4a", 0.1162, 0.435, 0.81], ["S", "4a", 0.2242, -0.034, 0.8054], ["S", "4a", 0.3537, 0.4674, 0.6361], ["O", "4a", 0.0817, 0.2849, 0.6876], ["O", "4a", 0.061, 0.4341, 0.9056], ["O", "4a", 0.1088, 0.3771, 0.2413], ["O", "4a", 0.1651, 0.0857, 0.1205], ["O", "4a", 0.2625, 0.4004, 0.9569], ["O", "4a", 0.2843, 0.3096, 0.6241], ["O", "4a", 0.3558, 0.0635, 0.4207], ["O", "4a", 0.3892, 0.4, 0.277], ["O", "4a", 0.4547, 0.4273, 0.6246]], "relaxed_in": "r²SCAN+U (U = 2.4 eV on Ni)", "starting_structure": "a calculated one from the Alexandria database"}, "ground_state": {"method": "r²SCAN+U", "program": "our DFT code", "energy_above_hull_meV_per_atom": 43, "magnetic_order": "antiferromagnetic"}, "notes_on_the_results": {"notes": ["The remaining notes are on the crystal's structure and ground state.", "The crystal's relaxation moved far from the starting structure."]}, "run_times": {"this_property": ["Our DFT code, r²SCAN+U single point with density of states (26 atoms, 5×5×5 k-mesh, 10×10×10 k-mesh for the density of states, spin-polarised): 9.3 min on 16 vCPUs (AMD EPYC)."]}}